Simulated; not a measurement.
{"formula": "Ca3Ta3WN8", "space_group": "R-3m", "property": "optical response and colour of a metal", "method": {"name": "r²SCAN", "program": "dft", "known_error": "In our tests on 21 metals, its reflectance near 633 nm missed the measured one by 4 percentage points in the median, but by 19 to 28 in copper, TiN and AuAl₂, and in an earlier test by 38 in VN."}, "notes": ["The spectrum is that of independent particles, without local fields or spin–orbit coupling. The free electrons' damping isn't calculated, but taken as 0.1 eV. The transitions between bands are smeared by 0.1 eV, and their lifetimes, which would smooth peaks and dips, are left out.", "A reflectance is a flat surface's at normal incidence, and the colour is that of its mirror reflection in daylight. They and ε are means over polarisations. The film is free-standing and has that mean ε, and the sunlight is AM1.5G. The sphere is far smaller than the wavelength, and a value for a range is a mean over photon energy. The dip is the lowest clear local minimum from 390 to 750 nm, and its place is only rough.", "The lowest plasmon is taken as the first energy at which ε₁ rises through zero with an ε₂ under 2, or under 5 if that zero is sharp. The strongest peak of energy loss can lie far higher. Over 8 eV ε₁ often grazes zero, so the plasmon can be many eV wide, and another zero could have counted. Its energy hasn't been tested against measurement."], "structure": {"cell": {"a": 6.204, "c": 16.841}, "sites": [["Ca", "9d", 0.5, 0, 0.5], ["Ta", "9e", 0.5, 0, 0], ["W", "3a", 0, 0, 0], ["N", "6c", 0, 0, 0.2618], ["N", "18h", 0.1641, 0.8359, 0.0673]], "relaxed_in": "r²SCAN", "starting_structure": "a calculated one from the Alexandria database"}, "values": {"unscreened_plasma_energy_of_free_electrons_eV": 3.92, "least_unscreened_plasma_energy_over_polarisations_eV": 2.64, "polarisation_of_plasmon_and_onset": "across c", "lowest_plasmon_eV": 14.18, "interband_onset_eV": null, "reflectance_percent": {"450 nm": 33, "550 nm": 27, "633 nm": 18, "650 nm": 15}, "permittivity_at_633_nm": {"ε1": 5.6, "ε2": 1.6}, "dip_in_reflectance": {"wavelength_nm": 680, "reflectance_percent": 13}, "interband_ε2": {"0.5 eV": 19, "0.75 eV": 7.2, "1 eV": 2.6, "1.25 eV": 1.3, "1.5 eV": 1.5, "2 eV": 1.7, "3 eV": 7.2, "5 eV": 4.0}, "colour_CIELAB": {"L*": 58, "a*": -8, "b*": -9, "C*": 12}, "sunlight_absorbed_by_an_opaque_piece_percent": 59, "daylight_through_a_10_nm_film_percent": 61, "width_of_hyperbolic_range_eV": 0.16, "absorption_of_a_small_sphere_in_water_um2_per_um3": {"400 to 700 nm": 11, "700 to 1350 nm": 19}, "mean_interband_ε2_from_800_to_2500_nm": 4.7}, "ground_state": {"method": "r²SCAN", "program": "dft", "energy_above_hull_meV_per_atom": 95, "magnetic_order": "none"}, "notes_on_the_results": {"notes": ["The free electrons' plasma energy is 3.92 eV (4.4 across c and 2.6 along c). The plasmon is given for light polarised across c, where the crystal conducts best. That polarisation's ε₁ first rises through zero at 1.58 eV, but with an ε₂ of 2.9 that is too damped to count as a plasmon. With such a loss a zero counts only if its width is under a fifth of its energy, and this one's width is 0.49 eV. The lowest zero that is sharp, or has little loss, is the plasmon at 14.18 eV. By axis, the lowest plasmons are: none under 8 eV (a zero at 1.58 eV is too damped) across c and 1.21 eV along c.", "Up to 8 eV, the mean ε₂ of the transitions between bands has a local peak of 7.8 at 2.8 eV. For light polarised across c, the ε₂ of the transitions between bands is already over 1 at 0.3 eV, the lowest energy that is looked at, so no onset is given. A clear window, in which it stays under 1 just above the plasmon, is looked for only where the plasmon lies under 5 eV.", "Between 0.5 and 5 eV, a small sphere of it in water absorbs with its most prominent peak at 1.38 eV, where its cross-section for each volume is 40 μm² per μm³ and ε is −3.5 + 2.5i for the polarisation that absorbs most. The sphere's plasmon needs ε₁ near −3.5 and a small ε₂.", "From 1.25 eV to 1.41 eV the crystal is hyperbolic: ε₁ is negative for one polarisation and positive for another, and in both larger in size than ε₂. The loss matters least at 1.29 eV, where ε is −6.0 + 2.6i across c and 1.1 + 0.49i along c. Its lower end is set by the positive ε₁, and just beyond it ε is 0.43 + 0.58i along c. Its upper end is set by the negative ε₁, and just beyond it ε is −2.6 + 2.6i across c."]}, "run_times": {"this_property": ["r²SCAN single point with independent-particle optics (15 atoms, 7×7×7 k-mesh, 158 bands, k·p interpolation between the k-points): 85 s on 4 vCPUs (AMD EPYC)."]}}